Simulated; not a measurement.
{"formula": "ZnInGaO4", "space_group": "Cmcm", "property": "point defect", "of": {"defect": "N on O's site", "site": ["O", "8g", 0.2389, 0.5086, 0.25]}, "method": {"name": "HSE06 supercell at one k-point, with the atoms held where r²SCAN left them after a search in PBEsol, and corrected for its size", "program": "VASP 6.6.1, with our DFT code for the band gap and the permittivities, and pydefect 0.10.1 for the correction", "known_error": "Only two deep acceptors' levels were checked, which were 0.06 and 0.13 eV deeper than measured."}, "notes": ["Charges from +1 to −1 were calculated, in a supercell of 84 atoms whose images lie 9.8 Å apart. There, at one mean-value k-point, away from Γ, VASP relaxed nine defect structures with PBEsol, and then, with r²SCAN, the best at each charge that the defect held. A relaxation stops, often at its first step in the second functional, once it is predicted to gain under 4 meV more in the first or 8 meV in the second, and that gain is counted. One that runs out of steps may have up to 50 meV left. The size correction (after Kumagai and Oba) uses a static permittivity of 9 to 23 by axis. Of two sites it is on the one that is lowest at a charge of −1, by 0.43 eV in PBEsol. Its other charges were started only there, and on another site its levels may differ.", "Only the nearest neighbours are listed, so longer bonds may be left out.", "The remaining notes are on the crystal's structure and ground state.", "The gap of an oxide of Zn, Cd, In or tetravalent Sn in r²SCAN is often half the real one."], "caution": "Some of these results are doubtful; see the notes after them.", "structure": {"cell": {"a": 5.797, "b": 8.96, "c": 6.419}, "sites": [["Zn", "4c", 0, 0.3383, 0.25], ["In", "4a", 0, 0, 0], ["Ga", "4c", 0, 0.6536, 0.25], ["O", "8f", 0, 0.2367, 0.5119], ["O", "8g", 0.2389, 0.5086, 0.25]], "relaxed_in": "r²SCAN", "starting_structure": "a calculated one from the Alexandria database"}, "values": {"host_band_gap_eV": 2.74, "stable_charges": [0, -1], "transition_levels": [{"charges": "0/-1", "above_valence_band_eV": 1.23, "below_conduction_band_eV": 1.51}]}, "ground_state": {"method": "r²SCAN", "program": "our DFT code", "energy_above_hull_meV_per_atom": 62, "magnetic_order": "none"}, "notes_on_the_results": {"notes": ["VASP then ran HSE06 on two of the defect's structures and on the perfect cell, with the atoms held. Those are the states that were stable in r²SCAN or might become so, and the hybrid hasn't tested any other charge. The valence-band top is the perfect cell's highest level, moved by r²SCAN's step from its k-point to the true top, and the gap of 2.7 eV is HSE06's by our DFT code.", "As the Fermi level rises through the gap, the defect's charge goes from 0 to −1. (0/−1) lies 1.23 eV above the valence-band top and 1.51 eV below the conduction-band bottom. No positive state was found to be stable in the gap.", "Counting from the valence-band top, the study from r²SCAN's energies, in the same gap, has (0/−1) at 1.37 eV.", "At a charge of −1, it has 1 Ga at 1.87 Å, 1 Zn at 1.96 Å and 2 In at 2.14 Å, where O had 1 Ga at 1.90 Å, 1 Zn at 2.06 Å and 2 In at 2.21 Å. At a charge of 0, with one unpaired electron and 68% of the atoms' spin on one N, it has 1 Ga at 1.92 Å, 1 Zn at 2.01 Å and 2 In at 2.23 to 2.25 Å, where O had 1 Ga at 1.90 Å, 1 Zn at 2.06 Å and 2 In at 2.21 Å.", "HSE06 often makes so wide a gap too narrow, by a few tenths of an eV or, in the widest, by over 2 eV, so levels may lie further from one edge or both than is given, and one just inside the true gap may be missed.", "The remaining notes are on the crystal's structure and ground state.", "Another structure of this formula, one from the Materials Project in space group R3m, lies 40 meV per atom below the crystal."]}, "run_times": {"this_property": ["Our DFT code, r²SCAN single point (14 atoms, 60 k-points): 9 s on 4 vCPUs (AMD EPYC).", "Our DFT code, HSE06 single point (14 atoms, 64 k-points): 37 s on 16 vCPUs (AMD EPYC).", "Our DFT code, r²SCAN single point with band energies (14 atoms, 180 k-points, bands at 4 k-points): 11 s on 4 vCPUs (AMD EPYC).", "Our DFT code, r²SCAN DFPT Γ-point phonons, permittivity and Born charges with their ground state (14 atoms, 96 k-points, further k-points of its own for the field's response): 45 s on 16 vCPUs (AMD EPYC).", "pydefect, finite-size charge corrections, 9 runs: 2 to 4 s each on 4 vCPUs (AMD EPYC), summing to 27 s.", "Its runs, timed or not, include those on the perfect crystal, and the semilocal search for the defect's structures."]}}